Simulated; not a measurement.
{"material": "amorphous SiO₂/largely crystalline HfO₂ with an oxide layer of Bi", "family": "dipole layers between amorphous silica and largely crystalline hafnia", "design": {"dopant": "Bi", "codopant": null, "share": 50}, "added_cations_1e14_per_cm2": {"Bi": 7.26}, "method": "Learned potentials made this structure. NEP89 quenched the two films, and PET-MAD relaxed them, and then, with every mass set to 25 u, melted the middle of the stack at 5000 K, held it at 3200 K for 4.5 ps, cooled it to 1400 K in 9 ps and then to 100 K, and relaxed it. r²SCAN at 500 eV (PAW, Γ point, dipole correction) then relaxed it for up to 12 steps, towards 0.12 eV/Å. Atoms tagged 0 stayed where the potentials put them, and those tagged 2 moved as one body. The undoped stacks' and crystalline oxides' values were calculated beforehand in the DFT code, with the same PAW files. A threshold shift is the vacuum step of a blank, which is the same stack with a layer of HfO₂, less this stack's.", "check_against_measurements": "This method missed its check: for six elements, differences between mean shifts were 0.32 V off, where 0.25 was allowed and predicting no change gives 0.44. That supports a large change's direction, and not its size. The other quantities are unchecked. No measured shift was compared for Bi.", "limits": "There is no silicon channel, gate metal or fixed charge, and the layer was put at the interface by hand. The potentials have no explicit long-range electrostatics. PET-MAD's energies favour large dipoles more than r²SCAN's do, so it probably exaggerates differences between layers. The slab's free faces can set its gap. The melt's height is fixed by an assumed volume for each oxide, which the added thickness mostly repeats.", "note": "This is one small glass. Its step scatters from glass to glass by 0.6 to 1.2 V, depending on the layer, so only the mean of many is a prediction. A state's shares are as the DFT code divides it among the atoms, and another division would give other shares.", "zero_of_the_shifts": "The blank only adds HfO₂ to HfO₂, which should shift nothing, yet its vacuum step lies 0.26 ± 0.05 V from that of the stack with no layer, for an unknown cause. So the zero of these shifts is unsure by about that much, and those from the blank were mostly more negative than the measured ones.", "threshold_shift_of_all_cells_V": {"mean": -0.673, "standard_error": 0.064, "cells": 128, "mean_from_the_stack_with_no_layer": -0.408}, "r2SCAN": {"vacuum_step_hafnia_less_silica_eV": -0.041, "slab_gap_eV": 3.128, "highest_filled_state_shares": {"Si": 0.0, "O": 0.95, "Hf": 0.05, "Bi": 0.0}, "lowest_empty_state_shares": {"Si": 0.01, "O": 0.45, "Hf": 0.05, "Bi": 0.49}, "threshold_shift_V": -1.98, "largest_force_left_eV_per_angstrom": 0.087, "dopants": {"Bi": {"effective_coordination_number": 3.95, "oxygen_bond_angstrom": 2.229, "share_of_its_oxygens_on_Si": 0.32, "share_of_its_oxygens_on_Hf": 0.6}}, "Si_O_Si_bridges": 39, "oxygens_on_one_Si": 18, "O_O_bonds": 0}, "structure_from_the_learned_potentials": {"cell_angstrom": [10.5, 10.5, 30.0], "elements": "Si O O Si O O Si O O O O O O O O O O O Si Si O Si O O O O Si Si O O Si O O Si Si O Si O Si Si O O O O Si Si O O O O O O O Si Si O O O Si Si Si O O Si O O O Si O O O Si O Hf Hf O Hf O O O Hf O O Hf O O O O O O Hf Hf Hf O O O O Hf O Hf Hf O O Hf Hf O O Hf O Hf Hf O Hf O Hf O Hf O O O O O Hf O O Hf O O O Hf O O O O O O O O O O O Hf O Hf Bi O Bi Bi Bi O O O O Bi Bi O Bi O O O O O O Bi", "tags": "11011001011100100110111101100100010001010000011110010010001101101000101011122212211221222112121122221112122112222112111122112212112121122122111211111111111111111111", "positions_angstrom": [[2.277, 10.378, 10.766], [3.58, 6.692, 9.96], [6.627, 9.704, 5.578], [7.332, 2.218, 13.307], [3.212, 9.466, 19.58], [6.718, 4.893, 7.772], [4.509, 2.993, 8.485], [5.872, 2.969, 9.396], [7.6, 8.615, 7.869], [7.128, 0.828, 14.081], [5.628, 6.054, 11.632], [7.532, 10.294, 10.18], [5.556, 5.339, 5.434], [1.045, 4.351, 6.095], [3.759, 10.029, 10.127], [8.348, 3.036, 8.435], [1.243, 9.675, 5.709], [7.627, 4.915, 10.193], [2.201, 5.199, 13.466], [0.204, 8.68, 6.485], [2.452, 0.101, 12.361], [8.853, 3.272, 15.689], [9.601, 10.466, 12.094], [0.403, 6.704, 10.017], [4.457, 6.346, 7.554], [2.973, 4.284, 17.278], [4.087, 6.651, 11.524], [7.862, 9.688, 6.654], [9.864, 2.401, 6.398], [3.218, 5.467, 12.224], [4.021, 10.445, 8.594], [7.293, 3.114, 5.986], [2.915, 6.08, 5.461], [0.467, 2.336, 9.828], [3.371, 5.82, 8.617], [4.822, 3.277, 6.905], [7.117, 3.914, 9.015], [7.845, 1.917, 11.756], [1.555, 5.878, 6.351], [7.103, 6.276, 11.037], [3.652, 4.265, 9.034], [3.831, 10.454, 5.474], [1.917, 5.953, 7.932], [3.85, 1.557, 8.684], [6.113, 4.17, 6.433], [8.657, 0.728, 10.979], [6.887, 7.611, 10.13], [2.585, 3.676, 13.919], [1.688, 1.344, 10.31], [1.891, 1.73, 6.327], [5.171, 9.845, 7.613], [9.683, 1.323, 9.845], [8.015, 0.734, 7.143], [0.844, 2.901, 6.831], [3.88, 9.524, 18.079], [9.223, 9.119, 5.976], [2.683, 10.059, 7.759], [0.941, 3.118, 8.445], [0.26, 8.278, 9.594], [7.77, 8.81, 9.502], [2.395, 0.167, 6.272], [3.877, 8.057, 12.24], [8.423, 6.344, 11.984], [8.362, 2.306, 6.964], [1.301, 9.146, 10.461], [4.749, 7.971, 5.555], [0.517, 7.113, 6.093], [4.431, 6.442, 5.94], [9.253, 8.551, 10.043], [0.293, 8.938, 8.092], [0.114, 3.56, 10.822], [5.069, 9.499, 6.014], [8.798, 9.942, 17.58], [9.183, 2.29, 20.316], [0.729, 5.509, 20.312], [3.706, 9.121, 22.746], [4.824, 7.373, 23.035], [6.189, 0.37, 24.507], [4.902, 6.763, 15.935], [3.705, 5.626, 22.747], [4.821, 0.372, 23.032], [5.223, 8.566, 18.36], [0.072, 5.324, 18.317], [7.487, 9.115, 24.136], [3.706, 2.124, 22.745], [1.297, 9.429, 14.356], [8.957, 5.619, 22.747], [6.233, 2.116, 22.549], [8.631, 0.366, 24.558], [7.509, 3.465, 20.106], [8.899, 9.764, 19.558], [2.239, 9.12, 24.14], [9.234, 6.256, 17.09], [3.382, 3.874, 24.559], [0.407, 9.128, 19.012], [7.615, 0.898, 19.792], [8.631, 3.864, 24.557], [4.821, 3.874, 23.033], [8.636, 7.368, 24.564], [7.484, 2.115, 24.133], [5.977, 2.152, 20.295], [4.555, 0.383, 17.608], [5.082, 0.413, 20.917], [2.236, 2.122, 24.135], [10.103, 5.417, 11.276], [0.94, 3.872, 24.509], [8.958, 9.115, 22.746], [1.595, 8.545, 20.499], [7.735, 6.788, 18.172], [10.075, 7.367, 23.038], [10.071, 3.867, 23.033], [0.987, 9.111, 22.556], [7.486, 5.616, 24.136], [2.289, 6.785, 20.029], [7.763, 0.202, 15.902], [3.388, 7.374, 24.566], [3.899, 4.343, 19.235], [0.145, 7.659, 16.314], [5.23, 5.692, 18.72], [6.289, 9.434, 16.01], [6.235, 9.114, 22.552], [6.194, 7.368, 24.509], [5.634, 9.037, 20.394], [0.676, 5.459, 12.884], [6.19, 3.87, 24.507], [2.236, 5.622, 24.139], [10.027, 3.994, 20.967], [0.983, 2.116, 22.551], [4.938, 3.882, 20.93], [1.049, 3.292, 17.713], [6.234, 5.617, 22.551], [2.324, 6.291, 14.649], [0.984, 5.616, 22.553], [4.844, 2.689, 18.705], [1.949, 3.992, 19.654], [3.382, 0.373, 24.557], [8.956, 2.115, 22.743], [5.038, 7.305, 20.973], [0.945, 7.367, 24.514], [0.94, 0.372, 24.508], [9.931, 0.41, 20.898], [6.378, 7.654, 16.802], [7.501, 8.539, 20.13], [10.072, 0.366, 23.034], [3.458, 9.346, 13.955], [9.454, 10.088, 14.922], [4.079, 2.101, 16.536], [0.379, 0.725, 13.582], [0.7, 9.805, 16.969], [5.955, 3.075, 13.298], [2.106, 1.686, 17.123], [8.124, 7.415, 15.639], [7.996, 2.112, 16.438], [2.972, 6.448, 16.643], [9.768, 8.002, 14.371], [2.818, 8.96, 16.975], [6.765, 5.786, 20.209], [3.814, 1.079, 14.394], [10.451, 3.212, 16.006], [8.57, 3.042, 14.058], [10.225, 2.227, 18.702], [10.369, 7.352, 20.885], [8.423, 4.751, 16.16], [3.975, 2.463, 12.811]]}, "structure_after_r2SCAN": {"cell_angstrom": [10.5, 10.5, 30.0], "elements": "Si O O Si O O Si O O O O O O O O O O O Si Si O Si O O O O Si Si O O Si O O Si Si O Si O Si Si O O O O Si Si O O O O O O O Si Si O O O Si Si Si O O Si O O O Si O O O Si O Hf Hf O Hf O O O Hf O O Hf O O O O O O Hf Hf Hf O O O O Hf O Hf Hf O O Hf Hf O O Hf O Hf Hf O Hf O Hf O Hf O O O O O Hf O O Hf O O O Hf O O O O O O O O O O O Hf O Hf Bi O Bi Bi Bi O O O O Bi Bi O Bi O O O O O O Bi", "tags": "11011001011100100110111101100100010001010000011110010010001101101000101011122212211221222112121122221112122112222112111122112212112121122122111211111111111111111111", "positions_angstrom": [[2.244, 10.317, 10.747], [3.561, 6.692, 9.957], [6.627, 9.704, 5.578], [7.17, 2.149, 13.077], [2.848, 9.339, 19.419], [6.718, 4.893, 7.772], [4.509, 2.993, 8.485], [5.871, 2.975, 9.385], [7.6, 8.615, 7.869], [6.978, 0.719, 13.78], [5.582, 6.002, 11.605], [7.48, 10.269, 10.103], [5.556, 5.339, 5.434], [1.045, 4.351, 6.095], [3.739, 10.004, 10.113], [8.348, 3.036, 8.435], [1.243, 9.675, 5.709], [7.642, 4.913, 10.189], [2.095, 5.173, 13.422], [0.204, 8.68, 6.485], [2.381, 0.047, 12.335], [8.567, 3.189, 15.491], [9.518, 10.485, 11.996], [0.318, 6.636, 9.967], [4.457, 6.346, 7.554], [2.576, 4.217, 17.182], [4.047, 6.63, 11.529], [7.862, 9.688, 6.654], [9.864, 2.401, 6.398], [3.14, 5.465, 12.208], [4.021, 10.445, 8.594], [7.293, 3.114, 5.986], [2.915, 6.08, 5.461], [0.442, 2.281, 9.791], [3.371, 5.82, 8.617], [4.822, 3.277, 6.905], [7.117, 3.914, 9.015], [7.765, 1.944, 11.543], [1.555, 5.878, 6.351], [7.062, 6.256, 11.046], [3.652, 4.265, 9.034], [3.831, 10.454, 5.474], [1.917, 5.953, 7.932], [3.85, 1.557, 8.684], [6.113, 4.17, 6.433], [8.605, 0.726, 10.86], [6.867, 7.576, 10.117], [2.465, 3.652, 13.88], [1.65, 1.272, 10.254], [1.891, 1.73, 6.327], [5.171, 9.845, 7.613], [9.66, 1.267, 9.721], [8.015, 0.734, 7.143], [0.844, 2.901, 6.831], [3.558, 9.459, 17.944], [9.223, 9.119, 5.976], [2.683, 10.059, 7.759], [0.941, 3.118, 8.445], [0.232, 8.228, 9.579], [7.748, 8.776, 9.495], [2.395, 0.167, 6.272], [3.884, 8.035, 12.253], [8.374, 6.33, 11.998], [8.362, 2.306, 6.964], [1.302, 9.051, 10.45], [4.749, 7.971, 5.555], [0.517, 7.113, 6.093], [4.431, 6.442, 5.94], [9.233, 8.535, 10.037], [0.293, 8.938, 8.092], [0.062, 3.477, 10.807], [5.069, 9.499, 6.014], [8.406, 9.85, 17.394], [8.782, 2.196, 20.186], [0.3, 5.42, 20.171], [3.3, 9.029, 22.605], [4.417, 7.28, 22.894], [5.782, 0.277, 24.366], [4.658, 6.708, 15.794], [3.298, 5.534, 22.605], [4.415, 0.279, 22.891], [4.901, 8.493, 18.186], [-0.325, 5.22, 18.17], [7.081, 9.023, 23.994], [3.3, 2.031, 22.603], [1.095, 9.36, 14.247], [8.55, 5.526, 22.606], [5.826, 2.023, 22.408], [8.225, 0.273, 24.416], [7.101, 3.359, 19.959], [8.5, 9.685, 19.382], [1.832, 9.027, 23.998], [8.899, 6.183, 16.916], [2.976, 3.781, 24.418], [0.043, 9.066, 18.884], [7.195, 0.788, 19.645], [8.225, 3.772, 24.415], [4.415, 3.782, 22.891], [8.23, 7.275, 24.422], [7.077, 2.022, 23.992], [5.575, 2.044, 20.171], [4.236, 0.325, 17.513], [4.676, 0.313, 20.783], [1.83, 2.03, 23.993], [10.0, 5.341, 11.212], [0.534, 3.78, 24.367], [8.552, 9.023, 22.605], [1.221, 8.444, 20.374], [7.377, 6.693, 17.97], [9.669, 7.275, 22.897], [9.665, 3.774, 22.892], [0.581, 9.018, 22.414], [7.08, 5.524, 23.994], [1.892, 6.676, 19.9], [7.47, 0.141, 15.663], [2.981, 7.282, 24.424], [3.46, 4.263, 19.162], [-0.13, 7.576, 16.22], [4.783, 5.599, 18.594], [5.942, 9.432, 15.77], [5.828, 9.021, 22.41], [5.788, 7.275, 24.368], [5.277, 8.956, 20.26], [0.581, 5.402, 12.796], [5.784, 3.778, 24.366], [1.829, 5.53, 23.997], [9.611, 3.904, 20.821], [0.576, 2.023, 22.41], [4.56, 3.814, 20.803], [0.672, 3.182, 17.612], [5.828, 5.525, 22.409], [2.136, 6.269, 14.602], [0.578, 5.524, 22.412], [4.408, 2.616, 18.616], [1.516, 3.878, 19.549], [2.976, 0.281, 24.416], [8.549, 2.022, 22.602], [4.66, 7.222, 20.818], [0.538, 7.274, 24.373], [0.534, 0.279, 24.367], [9.507, 0.311, 20.755], [6.103, 7.667, 16.619], [7.134, 8.441, 19.966], [9.666, 0.274, 22.892], [3.31, 9.275, 13.977], [9.234, 10.036, 14.785], [3.748, 2.077, 16.476], [0.224, 0.686, 13.554], [0.387, 9.727, 16.867], [5.788, 2.988, 13.08], [1.772, 1.595, 17.049], [7.862, 7.413, 15.459], [7.634, 2.053, 16.192], [2.758, 6.395, 16.606], [9.581, 7.938, 14.236], [2.52, 8.91, 16.806], [6.32, 5.676, 20.081], [3.673, 1.012, 14.358], [10.141, 3.046, 15.865], [8.383, 2.968, 13.857], [9.82, 2.113, 18.563], [9.981, 7.271, 20.729], [8.163, 4.69, 15.912], [3.787, 2.368, 12.752]]}, "run_times": ["melt and quench of 2 cells with the learned potential PET-MAD, 64 runs (164 atoms): 2,056 to 6,137 s each on 4 vCPUs (AMD EPYC, Intel Xeon).", "r²SCAN relaxation, 128 runs (164 atoms): 102 to 1,683 s each on 16 vCPUs (AMD EPYC, Intel Xeon).", "HSE06 single point, 4 runs (164 atoms): 392 to 1,036 s each on 16 vCPUs (AMD EPYC, Intel Xeon)."]}